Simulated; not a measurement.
{"step": "Co(acac)3* + O* → Co(acac)2* + CH3C(O)2CHC(CH3)O*", "abbreviations": {"acac": "acetylacetonate, C5H7O2"}, "face": "Co(0001)", "about": "Part of a network of reactions for the thermal atomic layer deposition of Co on itself. The slab was cut from the crystal at rev-vdW-DF2's lattice (a = 2.478, c = 4.003 Å), and is 6.0 Å thick, with its lowest 50% of atoms held. It's a magnet in rev-vdW-DF2, with up to 1.7 μB on an atom, and the learned potentials that proposed its structures take no spin. In rev-vdW-DF2's tests of this slab with Cl, CO and an adatom, a finer k-mesh than the energies' moved an energy of adsorption by up to 0.02 eV (1.2%), a wider cell (where the site was the same) by 0.01 eV (0.7%), and more held layers by 0.02 eV (0.9%), where the percentages are of those energies' mean size. r²SCAN+rVV10 makes the clean slab a stronger magnet than rev-vdW-DF2 does (1.80 μB an atom against 1.67), and can stand apart on it: counted from CH₄ and H₂, it puts a C atom 0.67 eV higher, against at most 0.13 on the pure metals without spin.", "method": "Plane-wave PAW DFT in our DFT code. rev-vdW-DF2 made the structures and vibrations, from starts that learned potentials proposed, and r²SCAN+rVV10, optB88-vdW and RPBE are single points on those structures. optB88-vdW is close kin to rev-vdW-DF2, so their agreement shows little, and RPBE has no dispersion, so it binds large fragments too weakly. A star marks what is adsorbed. Each fragment is alone in its cell on a clean face, where a film that grows is crowded and rough. Energies are electronic, with no zero-point energy unless they say so. The slab is Co100, with its lowest 50 atoms held, in a cell of 1.33 nm² by 27.5 Å, with a dipole correction. Its k-mesh is 2×2 shifted for structures and 2×2 shifted for energies, which are extrapolated from a Gaussian smearing of 0.2 eV. Each energy had a search for lower electronic states. rev-vdW-DF2's also tested for a magnet, and the other methods have spin only where it found one. Wavenumbers are with the slab held still, so by the reduced mass the stretch of a bond to one of its atoms is too low, by up to about half where that atom is much the lighter. Reactants and products are each at their lowest found, and apart, from runs that aren't among those timed here. For a metal complex that any cycle doses, a whole silane, H2, O2, O3 and N2O, that is only among the forms in which it lands from the gas. Atoms count as bonded within 1.22 times the sum of their covalent radii plus 0.1 Å, and hollows of different stacking aren't told apart.", "search": "The learned potential PET-MAD began 64 scans, and refined the lowest. Another learned potential climbed from 32 copies of the lowest tops. A second search began from a low pose of Co(acac)3* that DFT had relaxed. DFT tried 2 of the lowest paths, and a lower one may exist. Moves between sites and conformers are taken to be faster than the step. One calculator jumped between all these structures, which is the likely cause of any warning on its trajectory's energy.", "known_errors": ["Against 15 barriers of small molecules on Ru, Rh, Ir and NiAl, derived from measurements (three are those of functionals that match molecular beams, one of them RPBE), the mean absolute error was 0.41 eV (46% of the mean size) in rev-vdW-DF2, 0.50 (55%) in r²SCAN+rVV10, 0.35 (39%) in optB88-vdW and 0.16 (18%) in RPBE. On average rev-vdW-DF2 put the 7 from the gas 0.56 eV (77%) too low, the 5 splittings on the surface 0.29 eV (31%) too low and the 3 recombinations 0.28 eV (22%) too high. In rev-vdW-DF2, 29 differences between them of over 0.2 eV (0.87 on average) were 58% off, and 86% had the right sign. So rev-vdW-DF2 missed our pass mark (0.2 eV and 25%, with differences under 50% off and 85% right in sign). RPBE met it. Trends between faces are barely tested. No measured case had a halogen, a precursor or a large ligand, or was on Mo or a silicide.", "In all 26 whole reactions that were checked against tabulated enthalpies (of metal halides, carbonyls and RuO₄), all four methods put the way from the gaseous precursor to the film too far uphill, by a mean 1.6 to 1.9 eV a molecule (47% to 57% of the mean size). Their spread doesn't show this error, and how it's shared among the steps is unknown.", "A random 162 steps were searched again on PET-MAD alone, about three times as hard and from another seed. In rev-vdW-DF2 its top was over 0.1 eV lower (about 14% of a typical barrier) in 24, and that much higher in 11. Only 10 of the lower ones were converged saddles that lead to the products, and those were at most 0.5 eV lower.", "As a test of the program alone, VASP made r²SCAN+rVV10 single points on the same structures for 1099 steps of smaller fragments without spin. Its barriers differed from our DFT code's by a mean 0.004 eV (0.6% of their mean size), and by at most 0.03."], "outcome": "The top is a saddle that was converged on DFT's forces, with a negative curvature along its mode. DFT relaxations from its two sides gave the structures before and after it. Those could stop at 0.05 eV/Å, so either may be a shelf and no true minimum. It's the highest point of a path of several stages, not all of which DFT followed. The reactants are still whole on both sides of this saddle, so it only changes how they're bound. ", "reaction_energy_eV": {"rev-vdW-DF2": 0.31, "r²SCAN+rVV10": 0.17, "optB88-vdW": 0.45, "RPBE": 0.7, "range": "0.53 eV, 130% of their mean size (0.28 eV without RPBE)", "signs": "agree"}, "in_rev-vdW-DF2": {"apart": {"Co(acac)3*": "Co to 2 Co; O to 1 Co (×3); C to 1 Co (×5); O to 2 Co (×2); C to 2 Co", "O*": "O to 3 Co", "Co(acac)2*": "Co to 2 Co; C to 1 Co (×5); O to 1 Co (×3)", "CH3C(O)2CHC(CH3)O*": "C to 1 Co (×3); O to 2 Co (×2); O to 3 Co"}, "along_the_path": {"before": {"eV_against_the_top_on_the_structures_mesh": -0.5, "parting_Co1–O7_Å": 1.94, "forming_C6–O44_Å": 2.69, "bonded": "C to 1 Co (×5); O to 1 Co (×2); O to 2 Co; O to 3 Co"}, "top": {"eV_against_the_top_on_the_structures_mesh": 0.0, "parting_Co1–O7_Å": 2.14, "forming_C6–O44_Å": 2.73, "bonded": "C to 1 Co (×4); O to 2 Co (×2); C to 2 Co; O to 1 Co; O to 3 Co"}, "after": {"eV_against_the_top_on_the_structures_mesh": -0.42, "parting_Co1–O7_Å": 2.2, "forming_C6–O44_Å": 2.78, "bonded": "Co to 1 Co; C to 1 Co (×3); O to 2 Co (×2); C to 2 Co; O to 1 Co; O to 3 Co"}}, "at_the_top": {"bonds_to_the_slab_Å": {"C6–Co(s)": [2.04], "O7–Co(s)": [2.05, 2.19], "C8–Co(s)": [2.36], "C10–Co(s)": [2.14], "O15–Co(s)": [1.98, 2.13], "C36–Co(s)": [2.23, 2.27], "C38–Co(s)": [1.98], "O43–Co(s)": [1.93], "O44–Co(s)": [1.79, 1.84, 1.98]}, "own_bonds_Å": {"C2–C6": 1.51, "Co1–O7": 2.14, "C6–O7": 1.38, "C6–C8": 1.45, "C8–C10": 1.43, "C10–C11": 1.51, "C10–O15": 1.36, "C16–C20": 1.51, "Co1–O21": 1.87, "C20–O21": 1.28, "C20–C22": 1.4, "C22–C24": 1.41, "C24–C25": 1.51, "Co1–O29": 1.89, "C24–O29": 1.28, "C30–C34": 1.5, "Co1–O35": 1.93, "C34–O35": 1.27, "C34–C36": 1.45, "C36–C38": 1.5, "C38–C39": 1.52, "Co1–O43": 1.87, "C38–O43": 1.41}, "bader_charge_e": -2.37, "bader_charges_e": {"Co1": 1.28, "C2": 0.02, "C6": 0.45, "O7": -1.07, "C8": -0.1, "C10": 0.48, "C11": 0.02, "O15": -1.07, "C16": 0.02, "C20": 0.73, "O21": -1.08, "C22": -0.06, "C24": 0.75, "C25": 0.02, "O29": -1.08, "C30": -0.0, "C34": 0.79, "O35": -1.09, "C36": -0.24, "C38": 0.36, "C39": 0.02, "O43": -1.02, "O44": -0.94}, "work_function_eV": {"clean": 5.22, "with_it": 3.83}, "d_band_centre_of_the_bonded_atoms_when_clean_eV": -1.39, "moment_of_the_cell_μB": {"clean": 165.6, "with_it": 165.05}, "largest_move_of_a_slab_atom_Å": 0.24, "wavenumbers_cm-1": "35i 47 53 56 76 80 87 88 95 102 105 108 123 134 150 164 170 173 175 177 178 189 214 220 225 229 240 248 257 258 267 274 299 305 330 346 364 369 376 417 428 434 445 453 466 481 528 529 535 546 573 600 615 625 648 669 681 762 807 819 838 852 882 924 932 934 941 945 977 980 992 998 1001 1002 1007 1015 1017 1022 1070 1085 1114 1161 1176 1177 1214 1261 1265 1286 1332 1335 1339 1340 1345 1347 1386 1392 1404 1408 1409 1410 1411 1415 1416 1419 1421 1425 1429 1443 1454 1501 1523 2606 2890 2904 2905 2919 2945 2950 2964 2972 2978 2981 3002 3006 3008 3019 3020 3046 3047 3050 3090 3111"}}, "notes": ["Whatever has over nine atoms other than H is in a wider cell than the rest. Each energy is taken against its own cell's clean slab."], "doubts": ["Some of these results are doubtful; see the notes after them."], "notes_on_the_results": {"doubts": ["Co(acac)3* changes the cell's moment by +0.1 μB in rev-vdW-DF2, but by +2.8 in r²SCAN+rVV10, so their magnetic states may differ.", "Co(acac)2* changes the cell's moment by -1.5 μB in rev-vdW-DF2, but by +0.7 in r²SCAN+rVV10, so their magnetic states may differ.", "The top changes the cell's moment by -0.5 μB in rev-vdW-DF2, but by +4.1 in r²SCAN+rVV10, so their magnetic states may differ."]}, "run_times": ["a search for a fragment's poses with the learned potential PET-MAD (143 atoms): 2,543 s on 16 vCPUs (AMD EPYC).", "a search for a step's saddles with the learned potential PET-MAD, 2 runs (144 atoms): 7,806 to 11,080 s each on 16 vCPUs (AMD EPYC, Intel Xeon).", "rev-vdW-DF2 search for a saddle and its ends in our DFT code, with the learned potential PET-MAD choosing the steps, 2 runs (144 atoms): 28,483 to 38,600 s each on 16 vCPUs (AMD EPYC, Intel Xeon).", "rev-vdW-DF2 relaxation of a slab in our DFT code (100 atoms): 225 s on 16 vCPUs (AMD EPYC).", "rev-vdW-DF2 single point on a slab in our DFT code, with a search for lower electronic states, 3 runs (100 to 144 atoms): 280 to 859 s each on 16 vCPUs (AMD EPYC, Intel Xeon).", "r²SCAN+rVV10 single point on a slab in our DFT code, with a search for lower electronic states, 2 runs (100 to 144 atoms): 720 to 2,178 s each on 16 vCPUs (AMD EPYC).", "optB88-vdW single point on a slab in our DFT code, with a search for lower electronic states, 2 runs (100 to 144 atoms): 644 to 1,106 s each on 16 vCPUs (AMD EPYC, Intel Xeon).", "RPBE single point on a slab in our DFT code, with a search for lower electronic states, 2 runs (100 to 144 atoms): 252 to 556 s each on 16 vCPUs (AMD EPYC).", "searches for saddles and their ends with a learned potential, and not DFT (144 atoms): 21 s on one shared H100.", "rev-vdW-DF2 relaxation of a held top in our DFT code, with the learned potential PET-MAD choosing the steps (144 atoms): 473 s on 16 vCPUs (Intel Xeon).", "rev-vdW-DF2 force constants of an adsorbate by finite differences in our DFT code, 8 runs (144 atoms): 2,387 to 7,992 s each on 16 vCPUs (AMD EPYC, Intel Xeon)."]}